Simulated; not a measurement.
{"film": "amorphous SiO₂", "gas": "HCl", "method": "Plane-wave PAW DFT in VASP 6.6.1, at Γ, in fixed periodic cells with one neutral molecule or atom of the gas. The learned potential PET-MAD-S 1.6, with D3, proposed the sites and paths, and chose the optimiser's steps. Any structure here was then relaxed on r²SCAN+rVV10's own forces, with a cutoff of 400 eV and VASP's standard PAW datasets for most non-metals. Those settings also gave the vibrations, and leave multiple bonds such as N₂'s about 1% too long. Energies are single points at those structures, with more accurate datasets and a cutoff of 600 eV, in r²SCAN+rVV10, rev-vdW-DF2, PBE0-D3(BJ) and r²SCAN. The last lacks long-range dispersion, and any of them may prefer another site or path than the first's. Spin is assumed to be absent. Energies have no zero-point or thermal term, unless they say so.", "cells": "The film is modelled by 6 periodic cells, with no surface, which were chosen from 12 for a low energy, a wide gap and few dangling bonds. First the learned potential PET-MAD-S 1.6 quenched them from the melt at a median of about 80 K/ps, with springs to keep hot anions from pairing. r²SCAN, in an earlier build of our DFT code, then aged each by keeping whichever of over 100 local disturbances lowered it, and r²SCAN+rVV10 relaxed it to zero stress. This case tried 5 of them, with their atoms relaxed again in VASP.", "check_against_measurements": "This case has no verdict of its own. r²SCAN+rVV10's medians, with zero-point energy, were compared with measurements by marks that were set beforehand. Plain, melt-quenched amorphous SiO₂ passes, against silica glass. For He, Ne, H₂, O₂, Ar and N₂ the barriers to diffusion are off by 0.11 eV (14%) on average, and the permeabilities, at 200 to 1,000 °C, by a factor of 5. With Kr too, the permeabilities' activation energies are off by 0.16 eV (19%). Ar's barriers are too high, and O₂'s and N₂'s too low. SiO₂ of ordinary density that was built by bond switching is too open: its permeabilities are about 30 times too high, and their activation energies just miss their mark of 25%. A looser set of four barriers to diffusion, whose real films may differ from these cells, is off by 44%, and misses its mark of 35%. He's in amorphous ZrSiO₄ is within 1%, and water's is too low by under 10% in SiO₂ and by about a quarter in porous SiCOH, but H₂'s in hydrogenated carbon is six times too high. Against membranes that probably have pores or defects, with no mark, the activation energies of He and H₂ in SiC:H are six to eight times too high, and in the most methylated SiCOH, He's is about 20% too high and CO₂'s a third of the measured one. So a deposited film may pass a gas far more easily than these cells do.", "known_errors": "These are of the barrier to permeation in r²SCAN+rVV10, with percentages of the values' mean size. A case's cells scatter by 0.42 eV (37%) on average, as a standard deviation, so a median of five is itself rough. In cells of 22 films, nearly all of light elements, eight k-points or single points in a second code (our DFT code) each moved it by under 0.01 eV (under 1%) on average. Relaxing at the final settings moved it by 0.02 eV (1%), mostly through one cell that fell by a fifth. In the learned potential, eight copies of the cell with one molecule lowered it by 0.04 eV (3%) on average, and by up to 0.12 eV, in the 20 that converged. A harder search from another seed gave the same value, to 0.03 eV, in 24 of 28 cells, a lower one in two, a higher one in one, and no path in one. ", "film_alone": {"atoms_in_a_cell": {"O": 72, "Si": 36}, "density_g_per_cm3": 2.27, "median_gap_at_Γ_eV": {"r²SCAN+rVV10": 6.23, "rev-vdW-DF2": 5.43, "PBE0-D3(BJ)": 8.24, "r²SCAN": 6.36}}, "definitions": "A cell's path is the lowest that was found on which the gas can go on without end, in any one direction, through the periodic film. A window is a narrow place between two voids, and a top is a maximum of the energy along a path. The barrier to permeation is the highest top's energy minus the free gas's, and is negative where the whole path lies below that. The barrier to diffusion is that top's energy minus the cell's lowest site's, for a gas that has come to equilibrium among the sites. The gas has to stay whole, with no new covalent bond, though it may bind to a metal's ion, and H₂O, NH₃, HF and H₂ to any cation. Nothing here includes pinholes, cracks, grain boundaries, pores wider than a cell or transport after a reaction, any of which can carry far more in a real film. The potential searched the windows, dropping any hop in which the gas reacts, and it alone shows that a path joins up. DFT converged those of its tops that could be the highest, and their rivals, and then relaxed to both sides of the highest. A ring is a loop of the film's bonds at that top. The gas is followed in straight lines from the top to the minima on both sides, and may cross the smallest ring well before or after the top, which counts only if that ring is still whole. A larger ring is also named if one was found around the gas at the top. A top's lowest vibration is taken for the one along the path, and is left out. The gas's vibrations are harmonic, with the film held. One whose force constant is negative or under 0.05 eV/Å² is listed as soft, and is raised to that wherever it's used. The film's strain energy is that of its atoms as they stand, with the gas taken away, minus the relaxed film's. Two of the film's atoms count as bonded up to 0.33 Å beyond their covalent radii's sum, but not a metal to a metal, Si or Ge, nor two cations that only share an edge. A bond is listed as broken or made only if their distance also changes by more than 0.5 Å.", "cells_with_a_value": 5, "median_barrier_to_permeation_eV": {"r²SCAN+rVV10": 1.21, "rev-vdW-DF2": 1.31, "PBE0-D3(BJ)": 1.22, "r²SCAN": 1.48}, "methods_with_dispersion_agree_on_that": {"on_the_sign": true, "spread_eV": 0.1, "as_a_percent_of_r²SCAN+rVV10's": 8}, "median_barrier_to_diffusion_eV": {"r²SCAN+rVV10": 1.68, "rev-vdW-DF2": 1.74, "PBE0-D3(BJ)": 1.67, "r²SCAN": 1.7}, "r²SCAN+rVV10's_medians_with_the_gas's_zero-point_energy_eV": {"permeation": 1.28, "diffusion": 1.7}, "rough_permeability": {"about": "By transition-state theory at each cell's highest top alone: (kT/h) × (q_top/q_gas) × exp(−E/kT) × L²/(3V) ÷ RT. E is the barrier to permeation with no zero-point energy, L the path's repeat and V the cell's volume. q_top is the partition function of the gas's vibrations there, less the lowest, and q_gas the free ideal gas's in a unit volume, both from the bottoms of their wells. Every method takes r²SCAN+rVV10's vibrations. For a dilute gas, the flux through a film is this times the difference in pressure, divided by the thickness. It leaves out other paths and tops, tunnelling, the film's own motion and any change in the film on heating. It's therefore uncertain by a power of ten at best, and by many where the barrier is high, the film is cold or the cells differ. At 25 °C the median cell's lowest site would be half full at about 1e5 Pa, above which the gas isn't dilute and this may not hold.", "median_log10_of_mol_per_m_s_Pa": {"25 °C": {"r²SCAN+rVV10": -36.7, "rev-vdW-DF2": -38.5, "PBE0-D3(BJ)": -37.0, "r²SCAN": -41.4}, "200 °C": {"r²SCAN+rVV10": -28.8, "rev-vdW-DF2": -30.0, "PBE0-D3(BJ)": -29.0, "r²SCAN": -31.8}, "400 °C": {"r²SCAN+rVV10": -24.8, "rev-vdW-DF2": -25.6, "PBE0-D3(BJ)": -24.9, "r²SCAN": -26.8}, "900 °C": {"r²SCAN+rVV10": -20.6, "rev-vdW-DF2": -21.0, "PBE0-D3(BJ)": -20.6, "r²SCAN": -21.7}}, "r²SCAN+rVV10's_in_each_cell": {"25 °C": [-33.7, -37.6, -36.7, -17.8, -39.1], "200 °C": [-27.0, -29.4, -28.8, -16.8, -30.4], "400 °C": [-23.5, -25.3, -24.8, -16.2, -25.9], "900 °C": [-19.8, -20.9, -20.6, -15.5, -21.3]}}, "by_cell": {"cell 1": {"search": "The potential tried 72 windows and relaxed 30 hops among 57 sites, in 23,338 force calls. The path repeats after 11.4 Å. DFT was run at 1 of its 4 tops, and at 1 of rival paths.", "highest_top": {"energy_above_the_free_gas_eV": {"r²SCAN+rVV10": 1.03, "rev-vdW-DF2": 1.08, "PBE0-D3(BJ)": 1.09, "r²SCAN": 1.34}, "r²SCAN+rVV10": {"it_is": "a converged saddle", "zero-point_energy_above_the_free_gas's_eV": 0.06, "gas's_wavenumbers_per_cm": [180, 240, 340, 430, 2800], "gas's_bonds_Å": [1.289], "nearest_contacts_Å": "H···O 2.06, H···Si 2.62, H···O 2.76, Cl···O 2.76, H···O 2.78, H···O 3.00", "gas's_Bader_charge": 0.02, "from_its_centre_to_the_untouched_film's_nearest_atom_Å": 2.1, "film's_largest_move_Å": "O 0.75", "film's_strain_energy_eV": 0.7, "film's_bonds_changed": "none", "gas's_atoms_from_its_centre_Å": "Cl 0.03 0.01 -0.01; H -1.19 -0.33 0.21", "film's_atoms_within_4_Å_of_that_centre": "O 0.20 2.23 -1.63; O -1.08 -0.10 -2.56; O 0.08 -1.80 2.17; O 1.08 0.83 2.68; Si 1.24 -0.77 2.68; O 0.01 -3.04 -0.25; Si -0.72 -2.73 1.15; O 0.62 2.84 0.94; O -2.18 -2.02 0.87; Si -0.74 1.48 -2.71; Si 0.25 2.17 2.35; O 2.52 -1.03 1.73; O -1.33 1.70 2.49; Si 0.10 3.38 -0.50; O 2.22 -2.32 -1.35; Si 0.82 -3.09 -1.62; O 0.04 -2.40 -2.86; Si -1.03 -1.39 -3.52"}}, "barrier_to_diffusion_eV": {"r²SCAN+rVV10": 1.45, "rev-vdW-DF2": 1.42, "PBE0-D3(BJ)": 1.48, "r²SCAN": 1.5}, "the_step_across_that_top_in_r²SCAN+rVV10": {"gas's_move_Å": 4.9, "film's_largest_move_Å": 0.7, "smallest_ring_found_that_the_gas_passes_through": "Si₇O₇", "top_above_the_minima_on_its_two_sides,_at_the_relaxations'_settings_eV": [0.96, 1.13]}}, "cell 2": {"search": "The potential tried 71 windows and relaxed 26 hops among 50 sites, in 22,527 force calls. The path repeats after 11.6 Å. DFT was run at 1 of its 4 tops, and at 3 of rival paths.", "highest_top": {"energy_above_the_free_gas_eV": {"r²SCAN+rVV10": 1.25, "rev-vdW-DF2": 1.35, "PBE0-D3(BJ)": 1.25, "r²SCAN": 1.54}, "r²SCAN+rVV10": {"it_is": "a converged saddle", "zero-point_energy_above_the_free_gas's_eV": 0.07, "gas's_wavenumbers_per_cm": [170, 290, 370, 620, 2610], "gas's_bonds_Å": [1.299], "nearest_contacts_Å": "H···O 1.70, H···O 2.55, H···Si 2.63, Cl···O 2.76, Cl···Si 2.77, Cl···O 2.81", "gas's_Bader_charge": 0.0, "from_its_centre_to_the_untouched_film's_nearest_atom_Å": 2.05, "film's_largest_move_Å": "O 0.64", "film's_strain_energy_eV": 0.84, "film's_bonds_changed": "none", "gas's_atoms_from_its_centre_Å": "Cl 0.00 0.04 -0.01; H -0.11 -1.23 0.25", "film's_atoms_within_4_Å_of_that_centre": "O 2.43 -1.07 0.07; O -2.73 0.36 0.13; Si -2.10 1.83 -0.12; O -1.12 2.39 1.04; O -1.35 1.99 -1.56; O 0.47 -2.83 0.17; O 2.35 1.62 -0.80; Si 3.01 0.42 0.10; Si 2.10 -2.64 -0.06; O 0.95 2.02 2.73; Si -0.56 2.54 2.53; O 3.13 0.97 1.61; O 0.67 3.69 -0.49; Si -1.37 1.79 -3.15; O -1.95 0.31 -3.46; Si 2.19 3.24 -0.83"}}, "barrier_to_diffusion_eV": {"r²SCAN+rVV10": 1.71, "rev-vdW-DF2": 1.81, "PBE0-D3(BJ)": 1.71, "r²SCAN": 1.76}, "the_step_across_that_top_in_r²SCAN+rVV10": {"gas's_move_Å": 5.9, "film's_largest_move_Å": 0.5, "smallest_ring_found_that_the_gas_passes_through": "Si₉O₉", "top_above_the_minima_on_its_two_sides,_at_the_relaxations'_settings_eV": [1.69, 1.38]}}, "cell 3": {"search": "The potential tried 71 windows and relaxed 22 hops among 66 sites, in 18,174 force calls. The path repeats after 12.0 Å. DFT was run at 2 of its 10 tops, and at 1 of rival paths.", "highest_top": {"energy_above_the_free_gas_eV": {"r²SCAN+rVV10": 1.21, "rev-vdW-DF2": 1.31, "PBE0-D3(BJ)": 1.22, "r²SCAN": 1.48}, "r²SCAN+rVV10": {"it_is": "a converged saddle", "zero-point_energy_above_the_free_gas's_eV": 0.07, "gas's_wavenumbers_per_cm": [170, 250, 280, 560, 2800], "gas's_bonds_Å": [1.287], "nearest_contacts_Å": "H···O 1.91, H···O 2.33, H···O 2.63, Cl···O 2.65, Cl···O 2.70, H···Si 2.73", "gas's_Bader_charge": 0.0, "from_its_centre_to_the_untouched_film's_nearest_atom_Å": 2.03, "film's_largest_move_Å": "O 0.73", "film's_strain_energy_eV": 0.85, "film's_bonds_changed": "none", "gas's_atoms_from_its_centre_Å": "Cl -0.02 0.01 -0.03; H 0.65 -0.31 1.03", "film's_atoms_within_4_Å_of_that_centre": "O -0.34 0.53 -2.61; O -1.44 -2.22 0.51; O 1.65 2.09 0.64; O 2.42 -0.22 1.71; O -0.49 3.02 -0.58; O -1.66 -1.63 -2.11; Si 1.13 2.87 -0.65; O -0.44 -1.12 2.93; Si -1.65 -1.82 2.07; Si 1.22 0.83 -2.87; O 1.65 2.09 -1.97; Si -2.30 -2.36 -0.85; Si 2.79 1.33 1.44; O 2.28 -0.39 -2.65; Si -1.50 -0.44 -3.17; O -2.85 -0.77 2.04"}}, "barrier_to_diffusion_eV": {"r²SCAN+rVV10": 1.68, "rev-vdW-DF2": 1.74, "PBE0-D3(BJ)": 1.67, "r²SCAN": 1.7}, "the_step_across_that_top_in_r²SCAN+rVV10": {"gas's_move_Å": 5.3, "film's_largest_move_Å": 0.5, "smallest_ring_found_that_the_gas_passes_through": "Si₈O₈", "top_above_the_minima_on_its_two_sides,_at_the_relaxations'_settings_eV": [1.62, 1.07]}}, "cell 4": {"search": "The potential tried 71 windows and relaxed 27 hops among 45 sites, in 19,485 force calls. The path repeats after 12.0 Å. DFT was run at 1 of its 8 tops, and at 2 of rival paths.", "highest_top": {"energy_above_the_free_gas_eV": {"r²SCAN+rVV10": 0.11, "rev-vdW-DF2": 0.23, "PBE0-D3(BJ)": 0.13, "r²SCAN": 0.36}, "r²SCAN+rVV10": {"it_is": "a converged saddle", "zero-point_energy_above_the_free_gas's_eV": 0.06, "gas's_wavenumbers_per_cm": [80, 210, 360, 530, 2700], "gas's_bonds_Å": [1.292], "nearest_contacts_Å": "H···O 1.70, H···Si 2.67, H···Si 2.79, Cl···O 2.82, H···O 2.82, Cl···O 2.91", "gas's_Bader_charge": -0.02, "from_its_centre_to_the_untouched_film's_nearest_atom_Å": 2.51, "film's_largest_move_Å": "O 0.36", "film's_strain_energy_eV": 0.2, "film's_bonds_changed": "none", "gas's_atoms_from_its_centre_Å": "Cl -0.02 0.02 0.02; H 0.69 -0.73 -0.76", "film's_atoms_within_4_Å_of_that_centre": "O -2.38 0.12 1.55; O 2.07 -1.11 -1.68; O -1.34 2.46 0.91; O 3.05 0.76 0.22; O -2.27 -2.30 0.61; Si -2.70 1.59 1.00; Si -2.45 -1.43 1.95; Si 3.32 -0.30 -0.98; O -2.23 -1.81 -2.03; O -1.27 -1.91 2.92; O 0.08 -1.80 -3.29; O -3.45 1.66 -0.44; Si -0.77 3.83 0.24; Si 1.67 -1.69 -3.18; O 0.83 3.89 0.02; Si -2.81 -2.71 -0.83"}}, "barrier_to_diffusion_eV": {"r²SCAN+rVV10": 0.53, "rev-vdW-DF2": 0.61, "PBE0-D3(BJ)": 0.55, "r²SCAN": 0.56}, "the_step_across_that_top_in_r²SCAN+rVV10": {"gas's_move_Å": 3.7, "film's_largest_move_Å": 0.2, "smallest_ring_found_that_the_gas_passes_through": "Si₉O₉", "top_above_the_minima_on_its_two_sides,_at_the_relaxations'_settings_eV": [0.13, 0.44]}}, "cell 5": {"search": "The potential tried 71 windows and relaxed 16 hops among 63 sites, in 17,813 force calls. The path repeats after 11.9 Å. DFT was run at 1 of its 7 tops, and at 1 of rival paths.", "highest_top": {"energy_above_the_free_gas_eV": {"r²SCAN+rVV10": 1.32, "rev-vdW-DF2": 1.4, "PBE0-D3(BJ)": 1.36, "r²SCAN": 1.62}, "r²SCAN+rVV10": {"it_is": "a converged saddle", "zero-point_energy_above_the_free_gas's_eV": 0.09, "gas's_wavenumbers_per_cm": [200, 240, 340, 610, 2970], "gas's_bonds_Å": [1.271], "nearest_contacts_Å": "H···O 2.04, H···O 2.17, H···O 2.28, Cl···O 2.44, H···Si 2.49, H···Si 2.64", "gas's_Bader_charge": -0.01, "from_its_centre_to_the_untouched_film's_nearest_atom_Å": 2.22, "film's_largest_move_Å": "O 0.40", "film's_strain_energy_eV": 0.61, "film's_bonds_changed": "none", "gas's_atoms_from_its_centre_Å": "Cl -0.02 0.02 -0.01; H 0.85 -0.80 0.41", "film's_atoms_within_4_Å_of_that_centre": "O -1.19 1.88 -1.09; O -0.36 -2.59 0.54; O 2.37 0.67 1.27; O 1.20 2.64 -0.34; O -1.22 -1.84 -2.14; O 1.81 -1.81 1.90; Si -1.09 -2.90 -0.90; Si -0.01 2.93 -1.35; Si 2.37 2.17 0.67; Si -2.73 1.58 -1.42; Si 0.95 -3.09 1.39; Si 2.50 -0.43 2.45; O -2.95 0.16 -2.10; O 1.97 -2.71 -1.86; Si -2.24 -0.94 -3.04; O -3.63 1.62 -0.07"}}, "barrier_to_diffusion_eV": {"r²SCAN+rVV10": 1.78, "rev-vdW-DF2": 1.77, "PBE0-D3(BJ)": 1.77, "r²SCAN": 1.8}, "the_step_across_that_top_in_r²SCAN+rVV10": {"gas's_move_Å": 4.2, "film's_largest_move_Å": 0.2, "smallest_ring_found_that_the_gas_passes_through": "Si₇O₇", "top_above_the_minima_on_its_two_sides,_at_the_relaxations'_settings_eV": [1.72, 1.15]}}}, "run_times": ["r²SCAN+rVV10 relaxation and vibrations of the free gas, in VASP (2 atoms): 303 s on 16 vCPUs (Intel Xeon).", "single points in r²SCAN+rVV10, then rev-vdW-DF2, then r²SCAN, then PBE0-D3(BJ), in VASP, 16 runs (2 to 110 atoms): 176 to 1,942 s each on 16 vCPUs (AMD EPYC, Intel Xeon).", "r²SCAN+rVV10 relaxation of the film alone, in VASP, 10 runs (108 atoms): 171 to 2,579 s each on 16 vCPUs (AMD EPYC, Intel Xeon).", "the search for sites and paths with the learned potential PET-MAD-S 1.6, 5 runs (110 atoms): 1,993 to 3,791 s each on 16 vCPUs (AMD EPYC, Intel Xeon).", "r²SCAN+rVV10 relaxation of the gas at a site, in VASP, 16 runs (110 atoms): 143 to 340 s each on 16 vCPUs (AMD EPYC, Intel Xeon).", "r²SCAN+rVV10 search for the saddle at a top, in VASP, 14 runs (110 atoms): 282 to 2,920 s each on 16 vCPUs (AMD EPYC, Intel Xeon).", "r²SCAN+rVV10 relaxations from both sides of the highest top, in VASP, 5 runs (110 atoms): 955 to 1,753 s each on 16 vCPUs (AMD EPYC, Intel Xeon).", "single points in r²SCAN+rVV10, in VASP, 10 runs (108 atoms): 223 to 467 s each on 16 vCPUs (AMD EPYC, Intel Xeon).", "r²SCAN+rVV10 vibrations of the gas in the held film, in VASP, 10 runs (110 atoms): 615 to 1,243 s each on 16 vCPUs (AMD EPYC, Intel Xeon)."]}